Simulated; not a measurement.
{"formula": "FePdOTe", "space_group": "P4/nmm", "property": "relaxed structure and formation energy", "method": {"name": "r²SCAN", "program": "dft", "known_error": "On magnetic metals in our tests, it missed measured formation enthalpies by 0.08 eV per atom and volumes by 2% on average. Its competing phases and elements may have used any of our builds. Put on one zero, their energies agreed within 0.13 meV per atom in nine of ten, but about one magnetic run in fifty ended in another state."}, "notes": ["A learned potential took the relaxation's first steps, and DFT finished it. No distortion of lower symmetry was looked for, except any that an order of spins or orbitals brings, so the crystal may be unstable against one.", "The values with spin–orbit coupling rest on a further run, with no atom moved and the spins started along c. All the others leave it out.", "The hull is built from a list of measured and predicted phases of these elements, in the same method. Most of those were relaxed by a learned potential and then loosely by DFT, which in a few left the potential's cell as it was.", "In our tests the cohesive energies of 22 transition metals missed by 0.4 eV per atom on average, and a compound carries its elements' errors in proportion.", "The states at the Fermi level are averaged over about 0.1 eV.", "Our list of phases has no other structure of this formula, so none was compared.", "r²SCAN can give a metal moments that are too large, or that the real one lacks, and can choose the wrong order."], "values": {"formation_energy_eV_per_atom": -0.722, "energy_above_hull_meV_per_atom": 183, "cohesive_energy_eV_per_atom": 4.19, "band_gap_eV": 0.0, "states_at_fermi_level_per_eV_per_atom": 0.47, "unenhanced_sommerfeld_coefficient_mJ_per_K2_per_mol_of_atoms": 1.11, "density_g_per_cm3": 7.52, "volume_Å3_per_atom": 16.9, "magnetic_order": "antiferromagnetic", "kind_of_order_is_decided_in_this_method": true, "net_moment_μB_per_formula_unit": 0.0, "formation_energy_with_spin_orbit_eV_per_atom": -0.719, "band_gap_with_spin_orbit_eV": 0.0, "states_at_fermi_level_with_spin_orbit_per_eV_per_atom": 0.47, "dimensions_of_bonding": 3, "is_polar": false, "nearest_neighbours_Å": {"Fe–O": 2.02, "Fe–Pd": 2.62, "Pd–Te": 2.73}, "neighbours": {"Fe": "4 O at 2.02 Å and 1 Pd at 2.62 Å [FeO₄, all to one side, with angles of 85 and 146°]", "Pd": "1 Fe at 2.62 Å and 5 Te (4 at 2.73 and 1 at 2.75 Å)", "O": "4 Fe at 2.02 Å", "Te": "5 Pd (4 at 2.73 and 1 at 2.75 Å)"}, "shortest_distances_of_other_pairs_Å": {"Fe–Fe": 2.97, "Pd–Pd": 3.81}, "lowest_mixture_of_other_formulas": [{"formula": "Fe3O4", "space_group": "Fd-3m", "share_of_atoms": 0.438, "formation_energy_eV_per_atom": -1.639, "structure_is_from": "the Materials Project"}, {"formula": "Pd3Te2", "space_group": "R32", "share_of_atoms": 0.391, "formation_energy_eV_per_atom": -0.398, "structure_is_from": "OQMD"}, {"formula": "FeTe", "space_group": "Cmme", "share_of_atoms": 0.125, "formation_energy_eV_per_atom": -0.134, "structure_is_from": "the Materials Project"}, {"formula": "PdTe2", "space_group": "P-3m1", "share_of_atoms": 0.047, "formation_energy_eV_per_atom": -0.334, "structure_is_from": "the Materials Project"}], "energy_above_that_mixture_meV_per_atom": 183}, "structure": {"origin_choice": 2, "cell": {"a": 3.864, "c": 9.054}, "sites": [["Fe", "2c", 0.25, 0.25, 0.0644], ["Pd", "2c", 0.25, 0.25, 0.3532], ["O", "2a", 0.75, 0.25, 0], ["Te", "2c", 0.25, 0.25, 0.657]], "relaxed_in": "r²SCAN", "before_relaxation": {"source": "a calculated one from the Open Quantum Materials Database", "space_group": "P4/nmm", "origin_choice": 2, "cell": {"a": 3.912, "c": 9.155}, "sites": [["Fe", "2c", 0.25, 0.25, 0.0594], ["Pd", "2c", 0.25, 0.25, 0.3562], ["O", "2a", 0.75, 0.25, 0], ["Te", "2c", 0.25, 0.25, 0.6508]]}}, "notes_on_the_results": {"notes": ["Through its 4 O, Fe shares edges with 4 Fe, and corners with 4 Fe (Fe–O–Fe 146°). Through its 5 Te, Pd shares edges with 8 Pd, and corners with 4 Pd (Pd–Te–Pd 176°).", "The formation energy is relative to ferromagnetic bcc Fe, fcc Pd (ferromagnetic in r²SCAN, unlike the real metal; the moments lower that metal by about 10 meV per Pd atom), O₂ molecules and trigonal Te."]}, "run_times": {"relaxation_and_ground_state": ["The learned potential PET-OMat, first guess at the structure, which DFT may not use (8 atoms): 7 s on 4 vCPUs (Intel Xeon).", "r²SCAN single point, 7 runs: from 9 s (8 atoms, 64 k-points, spin-polarised) to 26 s (8 atoms, 648 k-points, spin-polarised) on 4 vCPUs (AMD EPYC), summing to 2.1 min.", "r²SCAN single point, 6 runs (spin-polarised): from 10 s (16 atoms, 128 k-points, light settings) to 23 s (16 atoms, 336 k-points) on 16 vCPUs (AMD EPYC), summing to 96 s.", "r²SCAN relaxation, 3 runs (spin-polarised): from 15 s (8 atoms, 256 k-points, 7 steps) to 21 s (16 atoms, 150 k-points, 6 steps) on 16 vCPUs (AMD EPYC), summing to 57 s.", "r²SCAN single point with band energies (16 atoms, 336 k-points, bands at 167 k-points, spin-polarised): 38 s on 16 vCPUs (AMD EPYC).", "r²SCAN single point with density of states (16 atoms, 64 k-points, 512-point k-mesh for the density of states, spin-polarised): 22 s on 16 vCPUs (AMD EPYC).", "r²SCAN+SOC single point with density of states (16 atoms, 64 k-points, 512-point k-mesh for the density of states): 80 s on 16 vCPUs (AMD EPYC).", "Together these used 87 vCPU-minutes."]}}